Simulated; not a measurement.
{"formula": "Zn2Te3O8", "space_group": "C2/c", "property": "the electronic and static permittivities, Born charges and optical vibrations at Γ", "method": {"name": "the dielectric response, starting from the crystal as relaxed in B3LYP", "program": "our DFT code", "run_in": "B3LYP", "by_quantity": ["birefringence: B3LYP, of the electrons alone, at long wavelengths; in size", "refractive index: B3LYP, of the electrons alone, at long wavelengths"], "in_general": "Perturbation theory gives the electronic permittivity and, except in most magnets, the Born charges. Where it can't take the ground state's functional, another stands in. Harmonic vibrations give the ions' part. Against measurements, r²SCAN's electronic permittivity was typically 5% off (HSE06's 2%), at worst 31% high or 66% low, and the top frequency 3%. Across 120 crystals, r²SCAN's static permittivity was typically 4% off below 20, and 21% above. Our DFT code gives the electrons' response and force constants. A repeat uses VASP. Our own scripts take slopes where runs give only forces or Berry phases, impose symmetry and sum rules, find the modes, and apply Gonze and Lee's formulas.", "caveats": ["Our DFT code calculated the response to a field and the vibrations at Γ by perturbation theory in B3LYP, for the relaxed crystal. The force constants come from a coarser k-mesh than usual, and are corrected by the change that r²SCAN shows between the two. The field's k-mesh was a little too coarse. So the response is corrected by two thirds of the change that r²SCAN shows from that mesh to a converged one, since HSE06's electronic permittivity changed by about that share in our tests.", "Those differ slightly, which adds to the error of any difference between the runs, and can by itself fail a check."]}, "structure": {"cell": {"a": 14.06, "b": 5.134, "c": 12.284, "beta": 101.33}, "sites": [["Zn", "8f", 0.2146, 0.2398, 0.3346], ["Te", "4e", 0, 0.9316, 0.25], ["Te", "8f", 0.1439, 0.2209, 0.0578], ["O", "8f", 0.0815, 0.1493, 0.3494], ["O", "8f", 0.0997, 0.0454, 0.6435], ["O", "8f", 0.2049, 0.4202, 0.1826], ["O", "8f", 0.2472, 0.5139, 0.4513]], "relaxed_in": "B3LYP", "starting_structure": "a measured one from the Crystallography Open Database"}, "values": {"electronic_permittivity": 3.48, "static_permittivity": 12.5, "refractive_index": 1.866, "birefringence": 0.256, "lowest_optical_vibration_at_Γ_in_cm⁻¹": 37, "highest_vibration_at_Γ_without_the_longitudinal_shift_in_cm⁻¹": 778, "highest_vibration_at_Γ_with_the_longitudinal_shift_in_cm⁻¹": 795}, "notes_on_the_results": {"notes": ["Our DFT code calculated the response to a field and the vibrations at Γ by perturbation theory in B3LYP, for the relaxed crystal. The force constants come from a coarser k-mesh than usual, and are corrected by the change that r²SCAN shows between the two. The field's k-mesh was a little too coarse. So the response is corrected by two thirds of the change that r²SCAN shows from that mesh to a converged one, since HSE06's electronic permittivity changed by about that share in our tests. Uncorrected, its mean is 3.46.", "Electronic permittivity ε∞, with the ions held: 3.10 along b, and from 3.28 to 4.06 in the plane of a and c, with a mean of 3.48. Well below the gap and above the vibrations, the mean gives a refractive index of 1.866, and the birefringence is 0.256. Light that passes straight through the layers has indices of 1.760 and 1.927, which differ by 0.167.", "Born charges in e, as means over directions, with their range over an element's sites: Zn +2.33, Te +3.47 to +3.86, O −2.21 to −1.74.", "Static permittivity, with the ions free and the cell held: 6.51 along b, and from 9.85 to 21.1 in the plane of a and c, with a mean of 12.5. For a field straight across the layers it is 13.0. Of the 9.00 that the ions add to the mean, 1.17 comes from the vibration at 277 cm⁻¹ (kinetic energy 51% O, 32% Zn and 17% Te), 1.13 from that at 148 cm⁻¹ (43% Te, 40% O and 17% Zn) and 0.98 from that at 95 cm⁻¹ (39% Te, 37% Zn and 24% O). The polar vibrations' mean frequency, weighted by what each adds and taken over inverse squares, is 151 cm⁻¹. That leaves out those under 95 cm⁻¹, which together add only 0.10.", "Optical vibrations at Γ, without the longitudinal shift, run from 37 to 778 cm⁻¹, and number 75. The lowest one's kinetic energy is 62% Te, 20% O and 18% Zn, and the highest one's 93% O. With the field that a long polar wave brings, the highest frequency in any direction is 795 cm⁻¹."]}, "run_times": {"this_calculation": ["Our DFT code, B3LYP DFPT Γ-point phonons with their ground state (26 atoms, 12 k-points): 69 min on 32 vCPUs (AMD EPYC).", "Our DFT code, r²SCAN DFPT Γ-point phonons with their ground state, 2 runs (26 atoms): 43 s (12 k-points) and 48 s (24 k-points) on 16 vCPUs (AMD EPYC).", "Our DFT code, B3LYP single point (26 atoms, 9 k-points): 33 s on 16 vCPUs (Intel Xeon).", "Our DFT code, B3LYP DFPT permittivity and Born charges with their ground state (26 atoms, 9 k-points): 7.2 min on 16 vCPUs (AMD EPYC).", "Our DFT code, r²SCAN DFPT permittivity and Born charges with their ground state (26 atoms, 9 k-points): 81 s on 16 vCPUs (AMD EPYC).", "Our DFT code, r²SCAN DFPT permittivity and Born charges with their ground state (26 atoms, 24 k-points, 24-point k-mesh for the density and further k-points of its own for the field's response): 22 s on 16 vCPUs (AMD EPYC).", "Together these used 40 vCPU-hours."]}}